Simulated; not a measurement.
{"formula": "Li5TlO4", "space_group": "P4_2/nmc", "property": "relaxed structure and formation energy", "method": {"name": "r²SCAN", "program": "dft", "known_error": "On oxides and halides in our tests, it missed measured formation enthalpies by 0.07 eV per atom and volumes by 1% on average. Its competing phases and elements may have used any of our builds. Put on one zero, their energies agreed within 0.13 meV per atom in nine of ten, but about one magnetic run in fifty ended in another state."}, "notes": ["The values with spin–orbit coupling rest on a further run, with no atom moved. All the others leave it out.", "The hull is built from a list of measured and predicted phases of these elements, in the same method. Most of those were relaxed by a learned potential and then loosely by DFT, which in a few left the potential's cell as it was.", "Without spin–orbit coupling, which lowers free atoms of Tl, Pb, Bi and Po, the cohesive energy is too high.", "A label such as Li1 counts that element's sites, in the structure's order.", "The formation energy is relative to bcc Li, hcp Tl and O₂ molecules.", "The gap in r²SCAN is typically 20 to 30% too narrow, by our tests."], "structure": {"origin_choice": 2, "cell": {"a": 13.197, "c": 4.707}, "sites": [["Li", "2a", 0.75, 0.25, 0.75], ["Li", "2b", 0.75, 0.25, 0.25], ["Li", "4d", 0.25, 0.25, 0.1543], ["Li", "8f", -0.0113, 0.0113, 0.25], ["Li", "8f", 0.1204, 0.8796, 0.25], ["Li", "16h", 0.11, 0.1413, 0.6849], ["Tl", "8g", 0.25, 0.5231, 0.7113], ["O", "8g", 0.25, 0.1338, 0.9117], ["O", "8g", 0.25, 0.6359, 0.0238], ["O", "16h", 0.0101, 0.1143, 0.9699]], "relaxed_in": "r²SCAN", "before_relaxation": {"source": "a measured one from the Crystallography Open Database", "space_group": "P4_2/nmc", "origin_choice": 2, "cell": {"a": 13.23, "c": 4.728}, "sites": [["Li", "2a", 0.75, 0.25, 0.75], ["Li", "2b", 0.75, 0.25, 0.25], ["Li", "4d", 0.25, 0.25, 0.161], ["Li", "8f", 0, 0, 0.25], ["Li", "8f", 0.119, 0.881, 0.25], ["Li", "16h", 0.113, 0.141, 0.671], ["Tl", "8g", 0.25, 0.5222, 0.7129], ["O", "8g", 0.25, 0.134, 0.917], ["O", "8g", 0.25, 0.64, 0.031], ["O", "16h", 0.008, 0.111, 0.991]]}}, "values": {"formation_energy_eV_per_atom": -1.721, "energy_above_hull_meV_per_atom": 0, "cohesive_energy_eV_per_atom": 3.85, "band_gap_eV": 2.24, "gap_is_direct": true, "least_direct_gap_eV": 2.24, "density_g_per_cm3": 4.91, "volume_Å3_per_atom": 10.25, "magnetic_order": "none", "formation_energy_with_spin_orbit_eV_per_atom": -1.716, "band_gap_with_spin_orbit_eV": 2.24, "least_direct_gap_with_spin_orbit_eV": 2.24, "dimensions_of_bonding": 3, "is_polar": false, "nearest_neighbours_Å": {"Li–O": 1.84, "Tl–O": 2.09}, "neighbours": {"Li1": "4 O at 1.84 Å [LiO₄ tetrahedron]", "Li2 and Li6": "4 O at 1.91 to 2.14 Å [LiO₄, with angles of 99 to 135°]", "Li3 and Li4": "4 O at 1.91 to 1.95 Å [LiO₄ tetrahedron, angles 103 to 133°]", "Li5": "4 O (2 at 2.01 and 2 at 2.02 Å) [LiO₄ tetrahedron, angles 96 to 117°]", "Tl": "4 O (1 at 2.09, 2 at 2.17 and 1 at 2.28 Å) [TlO₄, with angles of 92, 111, 112 and 121°]", "O1": "6 Li (1 at 1.91, 3 at 1.95 and 2 at 2.14 Å) and 1 Tl at 2.28 Å", "O2": "4 Li (1 at 1.84, 1 at 1.98 and 2 at 2.02 Å) and 1 Tl at 2.09 Å", "O3": "5 Li (2 at 1.91, 1 at 1.95 and 2 at 2.01 Å) and 1 Tl at 2.17 Å"}, "shortest_distances_of_other_pairs_Å": {"Li–Li": 2.34, "Li–Tl": 2.85}, "lowest_mixture_of_other_formulas": [{"formula": "Li2O", "space_group": "Fm-3m", "share_of_atoms": 0.6, "formation_energy_eV_per_atom": -1.982, "structure_is_from": "the Materials Project"}, {"formula": "LiTlO2", "space_group": "P4/nmm", "share_of_atoms": 0.4, "formation_energy_eV_per_atom": -1.279, "structure_is_from": "our own calculations"}], "energy_above_that_mixture_meV_per_atom": -20}, "measured": ["Measured at an unlisted temperature: a = 13.230 Å and c = 4.728 Å (Hoppe and Panek, Zeitschrift für anorganische und allgemeine Chemie 381, 129, 1971; COD 1527536). The relaxed volume is 0.9% smaller. In the measured cell, the relaxed fractional coordinates put every atom within 0.22 Å of its measured place. One Li atom's nearest Li in the measured crystal lies at 2.23 Å, and in the relaxed one those two lie 2.46 Å apart. One Li atom's 4 nearest O in the measured crystal lie at a mean of 1.79 Å, and in the relaxed one the same atoms lie at a mean of 1.84 Å. Either the calculation or the measurement may be at fault, since published coordinates are often much less sure than the cell.", "Measured: volume 10.34 Å³/atom (diffraction)."], "notes_on_the_results": {"notes": ["DFT reaches this structure both by itself and after a learned potential has taken the relaxation's first steps. No distortion of lower symmetry was looked for, except any that an order of spins or orbitals brings, so the crystal may be unstable against one.", "Through its 4 O, each Li shares edges with 2 to 6 Li and 0 to 1 Tl, and corners with 0 to 10 Li (Li–O–Li 95 to 179°) and 2 to 4 Tl. Through its 4 O, Tl shares edges with 2 Li, and corners with 16 Li.", "Learned potentials relaxed some other structures of this formula and put them higher, and DFT didn't calculate them. The nearest is in space group Pmmn, and is estimated to lie about 90 meV per atom higher.", "The relaxed crystal is itself among the listed phases, one from the Materials Project, and the Materials Project or the COD lists a sample in its space group.", "No moments survive from a start with parallel spins.", "The band gap is direct, at Γ."]}, "run_times": {"relaxation_and_ground_state": ["The learned potential PET-MAD, first guess at the structure, which DFT may not use (80 atoms): 21 s on 4 vCPUs (AMD EPYC).", "r²SCAN single point, 3 runs (80 atoms): from 18 s (72 k-points) to 23 s (12 k-points, spin-polarised) on 16 vCPUs (AMD EPYC), summing to 60 s.", "r²SCAN single point (80 atoms, 12 k-points): 24 s on 4 vCPUs (AMD EPYC).", "r²SCAN relaxation, 2 runs (80 atoms, 12 k-points): 15 s (5 steps) and 19 s (6 steps) on 16 vCPUs (AMD EPYC).", "r²SCAN single point with band energies, 2 runs (80 atoms, 12 k-points): 12 s (bands at 3 k-points) and 24 s (bands at 24 k-points) on 16 vCPUs (AMD EPYC).", "r²SCAN+SOC single point with band energies (80 atoms, 12 k-points, bands at 8 k-points): 38 s on 16 vCPUs (AMD EPYC).", "Together these used 48 vCPU-minutes."]}}